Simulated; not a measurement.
{"formula": "CaMgRu2Ge2", "space_group": "P4mm", "property": "optical response and colour of a metal", "method": {"name": "r²SCAN", "program": "dft", "known_error": "In our tests on 21 metals, its reflectance near 633 nm missed the measured one by 4 percentage points in the median, but by 19 to 28 in copper, TiN and AuAl₂, and in an earlier test by 38 in VN."}, "notes": ["The spectrum is that of independent particles, without local fields or spin–orbit coupling. The free electrons' damping isn't calculated, but taken as 0.1 eV. The transitions between bands are smeared by 0.1 eV, and their lifetimes, which would smooth peaks and dips, are left out.", "A reflectance is a flat surface's at normal incidence, and the colour is that of its mirror reflection in daylight. They and ε are means over polarisations. The film is free-standing and has that mean ε, and the sunlight is AM1.5G. The sphere is far smaller than the wavelength, and a value for a range is a mean over photon energy.", "The lowest plasmon is taken as the first energy at which ε₁ rises through zero with an ε₂ under 2, or under 5 if that zero is sharp. The strongest peak of energy loss can lie far higher. Over 8 eV ε₁ often grazes zero, so the plasmon can be many eV wide, and another zero could have counted. Its energy hasn't been tested against measurement."], "structure": {"cell": {"a": 4.251, "c": 6.291}, "sites": [["Ca", "1a", 0, 0, 0], ["Mg", "1b", 0.5, 0.5, 0.3657], ["Ru", "2c", 0.5, 0, 0.6644], ["Ge", "1a", 0, 0, 0.4765], ["Ge", "1b", 0.5, 0.5, 0.8763]], "relaxed_in": "r²SCAN", "starting_structure": "a calculated one from the Open Quantum Materials Database"}, "values": {"unscreened_plasma_energy_of_free_electrons_eV": 2.5, "least_unscreened_plasma_energy_over_polarisations_eV": 1.01, "polarisation_of_plasmon_and_onset": "across c", "lowest_plasmon_eV": 17.36, "interband_onset_eV": null, "reflectance_percent": {"450 nm": 40, "550 nm": 46, "633 nm": 49, "650 nm": 49}, "permittivity_at_633_nm": {"ε1": 3.7, "ε2": 17}, "interband_ε2": {"0.5 eV": 5.5, "0.75 eV": 8.1, "1 eV": 16, "1.25 eV": 28, "1.5 eV": 22, "2 eV": 17, "3 eV": 9.7, "5 eV": 9.7}, "colour_CIELAB": {"L*": 74, "a*": 0, "b*": 5, "C*": 5}, "sunlight_absorbed_by_an_opaque_piece_percent": 52, "daylight_through_a_10_nm_film_percent": 29, "width_of_hyperbolic_range_eV": 0.05, "absorption_of_a_small_sphere_in_water_um2_per_um3": {"400 to 700 nm": 17, "700 to 1350 nm": 4.4}, "mean_interband_ε2_from_800_to_2500_nm": 18}, "ground_state": {"method": "r²SCAN", "program": "dft", "energy_above_hull_meV_per_atom": 16, "magnetic_order": "none"}, "notes_on_the_results": {"notes": ["The free electrons' plasma energy is 2.50 eV (3.0 across c and 1.0 along c). The plasmon is given for light polarised across c, where the crystal conducts best. That polarisation's ε₁ first rises through zero at 0.54 eV, but with an ε₂ of 14 that is too damped to count as a plasmon. The lowest zero that is sharp, or has little loss, is the plasmon at 17.36 eV.", "Up to 8 eV, the mean ε₂ of the transitions between bands has local peaks of 32 at 1.3 eV and 9.9 at 5.2 eV. For light polarised across c, the ε₂ of the transitions between bands is already over 1 at 0.3 eV, the lowest energy that is looked at, so no onset is given. A clear window, in which it stays under 1 just above the plasmon, is looked for only where the plasmon lies under 5 eV.", "At 633 nm, by axis, ε is 6.4 + 18i across c and −1.8 + 15i along c. Depending on the polarisation, it reflects 48% across c and 51% along c, a contrast of 3 points.", "The absorption of a small sphere of it in water has no strong, clear peak between 0.5 and 5 eV, but rises to 48 μm² per μm³ by 5 eV. The sphere's plasmon needs ε₁ near −3.5 and a small ε₂.", "From 0.38 eV to 0.43 eV the crystal is hyperbolic: ε₁ is negative for one polarisation and positive for another, and in both larger in size than ε₂. The loss matters least at 0.40 eV, where ε is −26 + 18i across c and 9.0 + 6.5i along c. Its lower end is set by the positive ε₁, and just beyond it ε is 8.2 + 8.5i along c. Its upper end is set by the negative ε₁, and just beyond it ε is −15 + 16i across c."]}, "run_times": {"this_property": ["r²SCAN single point with independent-particle optics (6 atoms, 490 k-points, 49 empty bands, k·p interpolation between the k-points): 10 min on 4 vCPUs (AMD EPYC)."]}}